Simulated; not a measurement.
{"film": "amorphous InGaZnO₄", "defect": "an oxygen vacancy", "series": "Oxygen vacancies in amorphous InGaZnO₄, from site to site", "method": "Plane-wave PAW DFT in our DFT code, at the one k-point (¼, ¼, ¼) and at the film's own fixed lattice. r²SCAN found the structures, with the middle of a smooth cutoff at 330 eV in the searches and then at 540 eV. HSE06, DD-PBE0 and HISS are single points at those structures, at 510 eV. DD-PBE0 has 1/ε∞ = 0.276 of exact exchange, by the film's calculated ε∞, and HISS is a double range-separated hybrid. An even number of electrons was relaxed without spin, and then tested for a lower magnetic state in r²SCAN, but in the hybrids only at saddles with a narrow gap. \"HSE06, relaxed\" is no single point, but has each structure converged again in HSE06. At each charge DFT relaxed starting structures about the site, and for a full shell that stayed there a learned potential proposed more. The lowest form at the site was taken, which needn't be the lowest in the cell. Where hops were searched, it then settled, step by step, into any lower minimum that it reaches with its electrons kept, either over less than 0.2 eV or, if that minimum is no hop away, by a way no higher than its lowest hop. Values are for the settled form unless they say otherwise. A vacancy lies at that O site of the perfect film which is left over when all O are matched to those by the least movement, so it can move while trapped electrons stay on some of the same metals. An ionised one often settles at another site, and its main level then includes that move. Annealing, which wasn't done, would let an ionised one find lower sites and the glass close up further about it, and so raise its levels. A formation energy has the Fermi level at the conduction edge, counts O from ½O₂ and H from ½H₂ at rest, and has Kumagai and Oba's correction for a charge's images. A level (q/q′) is the Fermi level at which those charges tie. Levels are counted from the same method's conduction edge in the perfect cell, with its atoms at rest, so a negative one is in the gap and a positive one in the band. That edge is at Γ, from a 2×2×2 mesh. Electrons that spread over more than a quarter of the atoms are the band's, and give no value. Atoms' shares and charges, lengths and harmonic wavenumbers are r²SCAN's. A free energy adds the ideal gas and three modes for each atom that comes or goes, and no other change in the film's vibrations or edges. To see whether the glass itself had relaxed, each full shell's form was undone, with any missing O put back in the best of up to 25 holes. A form one hop away wasn't, and may include such a gain. It's the end of one of the lowest few hops, and others may end lower. In, Ga and Zn count as bonded to O within 2.65, 2.35 and 2.5 Å, and to H within 2.45, 2.2 and 2.25. A bond to O is broken or made if it passes that by 0.15 Å on both sides. Coordinates are in Å from the O, the vacant site, the H or the middle of two H.", "film's_making": "The film is modelled by 8 cubic, periodic and stoichiometric cells of 168 atoms, with no surface and no hydrogen of their own. A learned potential cooled each from a melt, at 10 K/ps from 1,900 to 700 K, at no pressure. r²SCAN relaxed the cells to zero pressure, though a cube keeps a shear stress of about 1 GPa, and aged them: it put a vacancy (neutral, and +2) or a proton at each O, or a hydride beside each metal atom, relaxed, undid that and relaxed again, and kept any form that was over 0.04 eV lower with no O–O or metal–metal bond. A wider search can still find lower ones. A sputtered or ALD film isn't made so, and its structure may differ.", "known_errors": "At 34 sites r²SCAN's search was repeated with twice the effort and another seed. Of their 60 forms, 49 kept their energy within 0.05 eV. Seven came out lower, by up to 0.4 eV (about 30% of r²SCAN's gap), and four higher, by up to 0.75. Forms in five compositions were relaxed again in cells eight times as large, in r²SCAN at the lower cutoff and with no new search. Some bare vacancies then gave their electrons to the band, and fell by 0.4 to 1.5 eV (30% of r²SCAN's gap or more), so the small cell can hold forms that a film wouldn't. They were all three neutral ones whose filled level lay within 0.3 eV of the conduction edge, three of 13 from there to 0.7, and seven of nine at +1 within 0.6, but none of 13 deeper forms. With electrons kept at the defect, 39 levels moved by 0.05 eV (root mean square; 4% of that gap), and 81 formation energies by 0.06, but 20 others, in which more than five atoms move over 0.5 Å, by 0.18 (15%). At the same structures, 16 r²SCAN levels differed in VASP by 0.04 eV, and 40 formation energies by 0.07 (root mean squares; 3 and 5% of the gap). From each method's conduction edge, 29 levels lay on average 0.57 eV higher in r²SCAN than in the RPA with G₀W₀'s edge, and 0.40 higher in HSE06 (19 and 14% of G₀W₀'s gap). DD-PBE0's and HISS's differed from the RPA's by 2 and 5% of it (root mean squares), though their gaps are 17% wider. Where the ionised vacancy barely stays at its site, how far it settles depends on the search. ", "lab_check": "We found no measured thermodynamic level or formation energy of this defect in an amorphous film, so those and their trends with composition are unchecked. In crystalline ZnO, each method makes the vacancy deep, with no stable +1 charge, as is observed. Its filled level's depth there was 32% (1.0 eV) less than its absorption peak's energy in HSE06, which misses our bar of 0.8 eV, and 9 to 11% less in DD-PBE0 and HISS. With no bar set, 53 neutral vacancies' filled levels in amorphous InGaZnO₄ were compared with the mean optical depths of states in two sorts of transistor, which were put down to vacancies only by comparison with DFT. On average HSE06's were 17 and 31% too shallow, DD-PBE0's 36 and 13% too deep, and HISS's within 15%. HSE06's gap of amorphous InGaZnO₄ is 21% under measured ones, and DD-PBE0's and HISS's are 8 to 9% over.", "cell": {"atoms": "In24 Ga24 Zn24 O96", "side_Å": 12.93, "film's_density_g/cm³": 5.84}, "site": "cell 1, site 81 (InGa2), an O that was chosen at random, apart from its cell's others", "that_O_in_the_perfect_film": {"its_metals_(and_how_many_O_each_has)": "Ga at 1.89 Å (5 O), Ga at 1.89 Å (5 O), In at 2.20 Å (6 O)", "Bader_charge_e": -1.3, "electron's_potential_energy_over_the_mean_at_O_eV": 0.07, "atoms_within_3.5_Å_xyz": "O 0.00 0.00 0.00; Ga -1.25 -0.44 1.35; Ga -0.58 1.68 -0.65; In 2.17 -0.33 -0.07; O -1.53 1.61 1.31; O 0.44 1.55 -2.27; Zn -0.08 -2.64 -0.90; O -1.27 -2.41 0.72; O 1.53 -2.40 0.27; O -0.22 -1.11 2.83; O -0.78 -1.71 -2.45; Zn -0.40 0.19 -3.17; O 2.51 0.26 2.05; O 0.32 3.24 -0.25; Zn 0.47 -2.71 1.95; O 2.94 1.66 -0.31; O -3.29 -0.57 -0.76; O -2.26 2.22 -1.35"}, "cell's_gap_eV": {"r²SCAN": 1.29, "HSE06": 2.4, "DD-PBE0": 3.35, "HISS": 3.29, "HSE06, relaxed": 2.44}, "calculated_static_permittivity_in_the_correction": 13.1, "charges": [{"charge": "+2", "starting_structures": "23, of which 12 went to another place or bonding", "film's_change": {"furthest_move": "O by 1.39 Å", "move_over_0.5_Å": "2 O and 2 Zn", "bonds_broken": "3 In–O and 2 Zn–O", "bonds_made": "1 In–O, 1 Ga–O and 3 Zn–O"}, "atoms_within_3.5_Å_xyz": "O 0.48 0.61 -1.25; Ga -0.70 1.76 -0.45; O -1.42 1.21 1.18; Ga -1.41 -0.65 1.57; In 2.28 -0.29 -0.21; O -1.38 -2.23 0.59; O 1.47 -2.24 0.26; Zn -0.08 -2.65 -0.86; Zn -0.36 0.06 -2.88; O -0.18 -1.14 2.90; O 2.45 0.32 1.95; O -0.83 -1.85 -2.46; O 0.32 3.28 -0.28; O -3.30 -0.56 -0.75; O -2.23 2.24 -1.38", "formation_energy_eV": {"DD-PBE0": 3.91, "HISS": 4.19, "HSE06, relaxed": 3.15}, "of_which_the_images'_correction_in_r²SCAN_eV": 0.35}, {"charge": "+1", "starting_structures": "4, of which 4 gave electrons to the conduction band", "no_form": "r²SCAN found none here, and the hybrids weren't tried."}, {"charge": "0", "starting_structures": "38, of which 20 gave electrons to the conduction band", "trapped_electrons": {"of_the_highest_filled_level": "Ga with 3 O has 20% (and gains 0.70 e), Ga with 4 O has 14% (and gains 0.50 e)", "closest_of_those_metals": "Ga–Ga at 2.51 Å, against 2.99 in the perfect film"}, "film's_change": {"furthest_move": "O by 1.02 Å", "move_over_0.5_Å": "3 O, 1 Zn and 1 Ga", "bonds_broken": "1 In–O, 1 Ga–O and 1 Zn–O", "bonds_made": "1 In–O and 1 Zn–O"}, "atoms_within_3.5_Å_xyz": "Ga -0.68 1.42 -0.20; Ga -1.26 -0.57 1.21; O 0.65 0.87 -1.55; In 2.27 -0.28 -0.26; O 1.51 -2.28 0.20; O -1.26 -2.45 0.65; Zn -0.03 -2.78 -0.94; Zn -0.36 0.12 -2.96; O -0.22 -1.13 2.78; O 0.24 3.05 -0.15; O -1.57 1.96 1.83; O -0.77 -1.81 -2.42; O 2.46 0.26 1.93; O -2.24 2.13 -1.09; Zn 0.53 -2.71 1.94", "trapped_electrons'_Kohn–Sham_level_eV": {"r²SCAN": -0.88, "HSE06": -1.55, "DD-PBE0": -2.42, "HISS": -2.17, "HSE06, relaxed": -1.6}, "formation_energy_eV": {"r²SCAN": 4.02, "HSE06": 3.85, "DD-PBE0": 3.91, "HISS": 4.28, "HSE06, relaxed": 3.85}}], "level_(+2/0)_from_the_conduction_edge_eV": {"r²SCAN": 0.62, "HSE06": 0.41, "DD-PBE0": 0.0, "HISS": 0.04, "HSE06, relaxed": 0.35}, "stable_charge_at_the_conduction_edge,_before_any_hop": {"r²SCAN": "+2", "HSE06": "+2", "DD-PBE0": "+2", "HISS": "+2", "HSE06, relaxed": "+2"}, "notes": ["At charge 0, r²SCAN's search found a way under 0.2 eV high on which it gives electrons to the conduction band."], "note_on_the_runs": "A run of rough relaxations has up to four, with the time of all and the steps of the longest.", "run_times": ["rough r²SCAN relaxations of a search, in our DFT code, 19 runs (167 to 168 atoms): 51 to 581 s each on 4 vCPUs (AMD EPYC, Intel Xeon).", "relaxations with a learned potential, and not DFT, 2 runs (167 atoms): 6 to 8 s each on one shared H100.", "rough r²SCAN relaxations of a search, in our DFT code, 2 runs (168 atoms): 10 to 13 s each on one H200.", "rough r²SCAN relaxations of a search, in our DFT code, 15 runs (167 to 168 atoms): 60 to 617 s each on 8 vCPUs (AMD EPYC, Intel Xeon).", "r²SCAN relaxation and single point, in our DFT code, 4 runs (167 to 168 atoms): 145 to 245 s each on 8 vCPUs (AMD EPYC).", "single points in HSE06, DD-PBE0, HISS, with the search for lower states, in our DFT code, 3 runs (167 to 168 atoms): 37 to 60 s each on one H200.", "HSE06 relaxation and single point, in our DFT code, 3 runs (167 to 168 atoms): 20 to 31 s each on one H200.", "the molecule O₂ in each method, in our DFT code (2 atoms): 231 s on 8 vCPUs (AMD EPYC).", "r²SCAN force constants by finite differences, in our DFT code (168 atoms): 178 s on 8 vCPUs (AMD EPYC).", "single points in r²SCAN, HSE06, DD-PBE0, HISS, with the search for lower states, in our DFT code (168 atoms): 117 s on one H200.", "single points in HSE06, with the search for lower states, in our DFT code (168 atoms): 53 s on one H200."]}